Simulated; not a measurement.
{"conductor": "NiSi2 (fluorite)", "space_group": "Fm-3m (225)", "shape": "a free-standing (111) film with both faces ending in Si that, as cut, lies 0.78 Å above the next layer, of Ni", "atoms_in_the_bare_cut's_repeat": "Ni3Si6", "nominal_thickness_nm_at_r²SCAN's_lattice": 0.93, "series": ["The (111) films of NiSi2 (fluorite) with both faces ending in Si that, as cut, lies 0.78 Å above the next layer, of Ni"], "about": "The ballistic conductance counts the channels that are open along the current, with the atoms at rest. It's the most that this perfect periodic structure could pass, with ideal contacts, and isn't a resistivity: a real line conducts far less once it's longer than a mean free path, and roughness can scatter its surface's states most.", "method": "Plane-wave PAW DFT in VASP, in r²SCAN, PBEsol and RPBE, at 450 eV, with the datasets Si and Ni, about 15 Å of vacuum and no dipole correction. The structure is r²SCAN's, and in PBEsol and RPBE it's scaled evenly to that method's own bulk volume, without being relaxed again. The self-consistent run, which gives the work function, has a Gaussian smearing of 0.06 eV, and k-points that span 60 Å or more. In its fixed potential we took the bands and their slopes at 589 k-points in r²SCAN, on a mesh that is 3 times as fine near the Fermi level. Our own script then continued each level linearly across its cell of that mesh, found the chemical potential at 300 K, and averaged the number of open channels over the electrons' energies. The bulk's values are calculated likewise, along the same direction. The nominal thickness is that of a layer that holds the conductor's atoms at the bulk's mean volume for an atom. The excess energy is at 0 K, over as much of the bulk crystal as its atoms make. 1 fΩ m² is 10⁻¹⁵ Ω m², and one quantum is 77.5 µS.", "structure_found_by": "It's a flat cut through the crystal. It keeps r²SCAN's bulk lattice along its plane, in the shortest repeat. PBEsol relaxed all its atoms, both as cut and from a shaken start with no symmetry. The shaken one ended no lower, to within 5 meV, so r²SCAN then relaxed the other. Longer repeats and other packings weren't searched, so it needn't be the lowest form, and a real film might reconstruct or break up. r²SCAN's relaxation has 0.1 eV of smearing, and k-points that span 40 Å or more. With those it also tried a start with parallel moments and one with mixed signs. No moment of 0.1 μB stayed that lowers the cell by 3 meV, so the final runs start with no spin.", "tests": "Our sums gave free electrons' exact conductance within 1% in one, two and three dimensions, but they can miscount at a node or a small gap, usually upwards, unless the mesh there is very fine. Several metals' bulk conductances are within about 1% of those that a second code, our DFT code, gave by another method, and CoSi's and CuAl2's within 3%. A finer mesh moved most tested bulks' by at most about 1%. In seven films, of Cu, Ru, Mo, NiAl, MoP, CoSi and NbAs, a cutoff of 600 eV, 5 Å more vacuum, denser k-points or a finer mesh for the bands moved r²SCAN's conductance by at most 1.1%, its excess energy by 0.4% and its work function by 0.03 eV (0.7%). ", "lab_check": "The conductance hasn't been checked against measurements. The work functions missed our check, on 24 clean faces of ten elements, in films of 1.5 nm or more, against Derry, Kern and Worth's recommended values (as arXiv:1902.07811 quotes them). On average r²SCAN's were 0.28 eV (5.9%) off, PBEsol's 0.20 eV (4.2%) and RPBE's 0.41 eV (8.7%), mostly too low, where our mark was 5%. Their changes between faces were 38 to 43% off, against a mark of 35%, though about 89% had the right sign.", "results": {"r²SCAN": {"ballistic_conductance_along": {"[10-1]": {"in_quanta_of_2e2_over_h_per_nm_of_width": 6.02, "per_area_of_the_cross_section_per_fOhm_m2": 0.5, "the_bulk's_per_fOhm_m2": 0.551, "over_the_bulk's": 0.908, "quanta_with_the_chemical_potential_shifted_by_eV": {"-0.2": 5.3, "-0.1": 5.57, "+0.1": 8.0, "+0.2": 8.95}, "conductivity_over_the_bulk's_if_all_states_had_one_lifetime": 0.977}, "[1-21]": {"in_quanta_of_2e2_over_h_per_nm_of_width": 6.01, "per_area_of_the_cross_section_per_fOhm_m2": 0.499, "the_bulk's_per_fOhm_m2": 0.572, "over_the_bulk's": 0.873, "quanta_with_the_chemical_potential_shifted_by_eV": {"-0.2": 5.38, "-0.1": 5.63, "+0.1": 7.98, "+0.2": 8.96}, "conductivity_over_the_bulk's_if_all_states_had_one_lifetime": 0.977}}, "density_of_states_at_the_chemical_potential_per_eV_and_atom_of_the_conductor": 0.239, "the_bulk's_density_of_states": 0.272, "work_function_eV": 4.56, "excess_energy_eV_per_atom": 0.196, "excess_energy_per_nominal_surface_J_m2": 1.12}, "PBEsol": {"lengths_scaled_by": 1.0016, "ballistic_conductance_along": {"[10-1]": {"in_quanta_of_2e2_over_h_per_nm_of_width": 6.8, "per_area_of_the_cross_section_per_fOhm_m2": 0.564, "the_bulk's_per_fOhm_m2": 0.584, "over_the_bulk's": 0.967, "quanta_with_the_chemical_potential_shifted_by_eV": {"-0.2": 5.37, "-0.1": 5.68, "+0.1": 9.58, "+0.2": 9.82}, "conductivity_over_the_bulk's_if_all_states_had_one_lifetime": 0.948}, "[1-21]": {"in_quanta_of_2e2_over_h_per_nm_of_width": 6.83, "per_area_of_the_cross_section_per_fOhm_m2": 0.566, "the_bulk's_per_fOhm_m2": 0.608, "over_the_bulk's": 0.931, "quanta_with_the_chemical_potential_shifted_by_eV": {"-0.2": 5.49, "-0.1": 5.76, "+0.1": 9.58, "+0.2": 9.88}, "conductivity_over_the_bulk's_if_all_states_had_one_lifetime": 0.948}}, "density_of_states_at_the_chemical_potential_per_eV_and_atom_of_the_conductor": 0.346, "the_bulk's_density_of_states": 0.29, "work_function_eV": 4.52, "excess_energy_eV_per_atom": 0.212, "excess_energy_per_nominal_surface_J_m2": 1.21}, "RPBE": {"lengths_scaled_by": 1.0172, "ballistic_conductance_along": {"[10-1]": {"in_quanta_of_2e2_over_h_per_nm_of_width": 7.42, "per_area_of_the_cross_section_per_fOhm_m2": 0.606, "the_bulk's_per_fOhm_m2": 0.595, "over_the_bulk's": 1.02, "quanta_with_the_chemical_potential_shifted_by_eV": {"-0.2": 5.3, "-0.1": 5.71, "+0.1": 9.89, "+0.2": 9.74}, "conductivity_over_the_bulk's_if_all_states_had_one_lifetime": 0.917}, "[1-21]": {"in_quanta_of_2e2_over_h_per_nm_of_width": 7.45, "per_area_of_the_cross_section_per_fOhm_m2": 0.609, "the_bulk's_per_fOhm_m2": 0.62, "over_the_bulk's": 0.981, "quanta_with_the_chemical_potential_shifted_by_eV": {"-0.2": 5.43, "-0.1": 5.79, "+0.1": 9.89, "+0.2": 9.72}, "conductivity_over_the_bulk's_if_all_states_had_one_lifetime": 0.917}}, "density_of_states_at_the_chemical_potential_per_eV_and_atom_of_the_conductor": 0.413, "the_bulk's_density_of_states": 0.3, "work_function_eV": 4.44, "excess_energy_eV_per_atom": 0.158, "excess_energy_per_nominal_surface_J_m2": 0.88}}, "agreement_on_the_conductance_per_area": {"[10-1]": {"range_across_methods_as_percent_of_their_mean": 19, "it_is": "within 3% of the bulk's in at least one method"}, "[1-21]": {"range_across_methods_as_percent_of_their_mean": 20, "it_is": "within 3% of the bulk's in at least one method"}}, "inside_the_film": {"about": "In r²SCAN. The shares of the conductance along [10-1] weigh each state by its projections on the atoms' spheres, which favour d orbitals.", "layers": 9, "spacings_of_the_top_layers_in_the_bulk_and_here_A": [[0.777, 0.707], [0.777, 0.703], [1.554, 1.584]], "percent_of_the_conductance_by_layer_from_the_top": [["Si", 10.9], ["Ni", 23.1], ["Si", 3.7], ["Si", 4.8], ["Ni", 15.1], ["Si", 4.8], ["Si", 3.7], ["Ni", 23.1], ["Si", 10.9]]}, "structure_in_r²SCAN": {"repeat_A": [[3.8064, 0.0, 0.0], [1.9032, 3.2965, 0.0]], "currents'_directions": {"[10-1]": [1.0, 0.0, 0.0], "[1-21]": [0.0, -1.0, 0.0]}, "atoms_A": [["Si", 1.903, 1.099, 7.627], ["Ni", 0.0, 0.0, 8.334], ["Si", 3.806, 2.198, 9.037], ["Si", 0.0, 0.0, 10.62], ["Ni", 3.806, 2.198, 11.4], ["Si", 1.903, 1.099, 12.18], ["Si", 3.806, 2.198, 13.763], ["Ni", 1.903, 1.099, 14.466], ["Si", 0.0, 0.0, 15.173]]}, "run_times": ["r²SCAN relaxation of a bulk crystal, in VASP, 2 runs (3 atoms): 15 to 37 s each on 16 vCPUs (Intel Xeon).", "r²SCAN bands of a bulk crystal, in VASP (3 atoms): 272 s on 32 vCPUs (AMD EPYC).", "PBEsol relaxation of a bulk crystal, in VASP, 2 runs (3 atoms): 10 to 131 s each on 16 vCPUs (AMD EPYC, Intel Xeon).", "PBEsol bands of a bulk crystal, in VASP (3 atoms): 109 s on 32 vCPUs (AMD EPYC).", "RPBE relaxation of a bulk crystal, in VASP, 2 runs (3 atoms): 12 to 18 s each on 16 vCPUs (AMD EPYC).", "RPBE bands of a bulk crystal, in VASP (3 atoms): 127 s on 32 vCPUs (AMD EPYC).", "PBEsol relaxation of a film, in VASP, 2 runs (9 atoms): 54 to 215 s each on 16 vCPUs (AMD EPYC, Intel Xeon).", "r²SCAN relaxation of a film, in VASP (9 atoms): 144 s on 16 vCPUs (Intel Xeon).", "r²SCAN single point of a film, in VASP, 2 runs (9 atoms): 256 to 266 s each on 16 vCPUs (AMD EPYC).", "r²SCAN bands of a film, in VASP (9 atoms): 1,204 s on 16 vCPUs (AMD EPYC).", "r²SCAN single point of a bulk crystal, in VASP (3 atoms): 130 s on 16 vCPUs (AMD EPYC).", "PBEsol bands of a film, in VASP (9 atoms): 648 s on 16 vCPUs (AMD EPYC).", "PBEsol single point of a bulk crystal, in VASP (3 atoms): 58 s on 16 vCPUs (AMD EPYC).", "RPBE bands of a film, in VASP (9 atoms): 780 s on 16 vCPUs (AMD EPYC).", "RPBE single point of a bulk crystal, in VASP (3 atoms): 33 s on 16 vCPUs (Intel Xeon)."]}